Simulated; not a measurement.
{"about": "The threshold displacement energy is the least kinetic energy that one atom of a crystal has to be given for a defect to be left behind. It decides which ions and electrons damage the crystal in plasma etching, ion implantation and electron microscopy, and it depends strongly on the direction of the kick.", "case": "S, bonded to 3 W, in WS2 (2H structure), kicked in one direction (about 3° off [1 0 −1 0], 65° from pointing at a bonded neighbour)", "series": ["Displacing S, bonded to 3 W, in WS2 (2H structure), as the kick's direction (indexed in hexagonal axes) changes", "Displacing an atom X, bonded to 3 A, in crystals AX2 of the 2H structure, with the kick's direction fixed (about 3° off [1 0 −1 0], 65° from pointing at a bonded neighbour), as the crystal changes"], "method": "Born–Oppenheimer molecular dynamics in r²SCAN, in VASP (plane waves to 300 eV, the PAW files W_sv, S, the Γ point alone, no spin, and Gaussian smearing of 0.1 eV), in a cell of 150 atoms at the lattice constants of r²SCAN+rVV10. One atom of the relaxed crystal is given the kick, and our own velocity Verlet integrator moves the atoms on VASP's forces. Friction on the half of the atoms that lie farthest from the kick stands in for the rest of the crystal. A trajectory ends once every atom is back on a site of its own element, though not necessarily its first one, or once the damage has stopped changing. What is left is then relaxed, and counts as damage if an atom is still out of place and the cell lies over 0.5 eV above the perfect one. The kick is raised in strides of 20%, or more while no atom gets far, and the first stride that leaves damage is halved. Where an atom first went over 1.8 bonds and came back, at under two thirds of the threshold, the kicks 9.5% on either side are tried too. This is the bulk crystal, in which the next layer stops an atom that would leave a monolayer.", "limits": "The nuclei are classical and start at rest, with no thermal or zero-point motion, which would blur the threshold. The electrons stay in their lowest state without spin, so excited states and doping play no part. The cell as a whole is neutral, though a vacancy and an interstitial in it can take opposite charges. Damage counts as lasting if it's still there at the end, however small the barrier to its healing, so much of it may not survive at room temperature. A stronger kick doesn't always leave more damage, and a narrow window of damage can be missed between the kicks that were tried, or below them.", "tests_of_the_method": "The cell's size, the friction and the rules for ending a trajectory were tested without DFT, on 180 thresholds in eight classical models of Si, diamond, SiC, GaN, CdTe, quartz and MgO, against longer runs in cells of about 4,000 atoms with no friction, and with the damage relaxed in both. Of the thresholds for any damage, 60% were the same and 86% within 20%, but 8% differed by over a factor of 1.5, and those for a vacancy and an interstitial did about as well. In the same models a search in steps of 9.5% found a lower window of damage in a tenth of the cases, a median 30% lower. The PAW files' errors at short range are from two free atoms' energy in r²SCAN, in VASP at 400 eV, less that with all electrons, in PySCF. Of 24 relaxed vacancy–interstitial pairs that were drawn at random (in Al2O3, AlN, GaAs, Ge, MgO, Si3N4, SiC, SiGe, SiO2), and run for 0.5 ps at about 250 K, 24 lasted. ", "lab_check": "In crystals of this sort these thresholds haven't been checked against measurements. In oxides, the same method's least thresholds for O came out 60% and 72% under two measured ones.", "crystal_in_r²SCAN": {"name": "WS2 (2H structure)", "axes_in_which_directions_are_indexed_Å": {"a": [3.173, 0.0, 0.0], "b": [-1.587, 2.748, 0.0], "c": [0.0, 0.0, 12.453]}, "volume_per_atom_Å³": 18.1, "masses_Da": {"W": 183.84, "S": 32.06}, "shortest_distance_between_the_supercell's_images_Å": 15.0, "the_struck_atom's_bonds_Å": {"W": [2.41, 2.41, 2.41]}, "note": "The cell, and so its axes and volume, are r²SCAN+rVV10's.", "the_struck_atom's_Bader_charge": -0.68, "mean_Bader_charges": {"W": 1.37, "S": -0.68}}, "direction": {"name": "about 3° off [1 0 −1 0], 65° from pointing at a bonded neighbour", "unit_vector": [0.849, 0.526, 0.042], "atoms_near_its_line": [{"element": "W", "ahead_Å": 0.93, "aside_Å": 2.22}, {"element": "W", "ahead_Å": 1.03, "aside_Å": 2.18}, {"element": "S", "ahead_Å": 2.69, "aside_Å": 1.68}, {"element": "S", "ahead_Å": 2.79, "aside_Å": 1.5}, {"element": "W", "ahead_Å": 3.72, "aside_Å": 1.41}]}, "threshold_displacement_energy_in_r²SCAN": {"for_any_lasting_damage": {"eV": 23.7, "between_eV": [22.6, 24.8]}, "for_a_vacancy_and_an_interstitial": {"eV": 23.7, "between_eV": [22.6, 24.8]}, "about": "Each is the middle of the two kicks that it lies between. The second needs an empty site: one that is left over when as many sites as possible are each given an atom of their own, within 0.8 of their shortest bond, or 0.65 for an atom of another element that has a nearer site. The second is usually sought up to three times the first, or 153 eV. The first also counts switched bonds and swapped atoms, if they cost over 0.5 eV. Either counts damage among any of the crystal's elements, and not only the struck one."}, "kicks_tried_in_r²SCAN": [{"kick_eV": 6.91, "outcome": "no damage: the crystal healed", "farthest_move_of_the_struck_atom_Å": 1.36, "most_kinetic_energy_of_another_atom_eV": 1.0, "fs": 366, "steps": 117, "drift_in_energy_as_percent_of_the_kick": 0.7}, {"kick_eV": 9.95, "outcome": "no damage: the crystal healed", "farthest_move_of_the_struck_atom_Å": 1.96, "most_kinetic_energy_of_another_atom_eV": 1.2, "fs": 412, "steps": 129, "drift_in_energy_as_percent_of_the_kick": 1.0}, {"kick_eV": 11.9, "outcome": "no damage: the crystal healed", "farthest_move_of_the_struck_atom_Å": 2.48, "most_kinetic_energy_of_another_atom_eV": 1.1, "fs": 471, "steps": 121, "drift_in_energy_as_percent_of_the_kick": 0.5}, {"kick_eV": 14.3, "outcome": "no damage: the crystal healed", "farthest_move_of_the_struck_atom_Å": 3.04, "most_kinetic_energy_of_another_atom_eV": 2.3, "fs": 723, "steps": 226, "drift_in_energy_as_percent_of_the_kick": -0.8}, {"kick_eV": 17.2, "outcome": "no damage: the crystal healed, after 2 S atoms had changed places", "farthest_move_of_the_struck_atom_Å": 4.21, "most_kinetic_energy_of_another_atom_eV": 5.5, "fs": 488, "steps": 141, "drift_in_energy_as_percent_of_the_kick": 0.3}, {"kick_eV": 20.6, "outcome": "no damage: the crystal healed, after 2 S atoms had changed places", "farthest_move_of_the_struck_atom_Å": 4.62, "most_kinetic_energy_of_another_atom_eV": 4.2, "fs": 493, "steps": 158, "drift_in_energy_as_percent_of_the_kick": -2.1}, {"kick_eV": 22.6, "outcome": "no damage: the crystal healed, after 2 S atoms had changed places", "farthest_move_of_the_struck_atom_Å": 5.05, "most_kinetic_energy_of_another_atom_eV": 3.1, "fs": 460, "steps": 161, "drift_in_energy_as_percent_of_the_kick": -1.6}, {"kick_eV": 24.8, "outcome": "damage (empty sites: 1 S; atoms between sites or sharing one: 1 S)", "farthest_move_of_the_struck_atom_Å": 6.14, "most_kinetic_energy_of_another_atom_eV": 3.7, "stored_energy_eV": 6.57, "fs": 1256, "steps": 346, "drift_in_energy_as_percent_of_the_kick": -3.6}], "course_of_the_weakest_damaging_kick_in_r²SCAN": {"kick_eV": 24.8, "columns": ["fs", "the struck atom's distance from its site, Å", "its kinetic energy, eV", "the cell's potential energy, eV"], "rows": [[3.7, 0.45, 23.67, 1.13], [5.6, 0.67, 22.46, 2.33], [8.55, 1.01, 20.19, 4.58], [11.68, 1.34, 17.67, 7.04], [17.4, 1.89, 13.57, 10.59], [27.4, 2.65, 7.52, 12.51], [39.51, 3.34, 6.45, 13.3], [59.72, 4.32, 4.16, 17.1], [88.88, 5.33, 0.8, 19.56], [132.43, 5.81, 1.36, 16.42], [197.79, 6.14, 0.45, 17.12], [295.59, 5.5, 0.33, 13.88], [442.53, 5.59, 0.11, 17.11], [664.55, 5.75, 0.05, 13.79], [994.27, 5.91, 0.07, 12.47]], "highest_potential_energy": {"eV": 20.14, "as_percent_of_the_kick": 81, "fs": 80.9, "the_struck_atom's_distance_from_its_site_Å": 5.13}, "most_kinetic_energy_of_another_atom": {"element": "S", "eV": 3.68, "fs": 305.5}, "closest_approaches_Å": {"S–S": 1.73, "S–W": 1.97, "W–W": 2.71}, "error_of_the_PAW_files_for_two_free_atoms_that_close_as_percent_of_the_kick": {"S–S": -0.6, "S–W": 0.0}}, "what_it_leaves_in_r²SCAN": {"kick_eV": 24.8, "the_struck_atom_ends": "between sites, 5.5 Å from its start", "empty_sites": [{"element": "S", "from_the_struck_atom's_site_Å": 0.0}], "atoms_out_of_place": 1, "those_atoms": [{"atom": "the struck S (number 2)", "moved_Å": 5.48, "nearest_site": "S", "from_that_site_Å": 1.35, "from_the_nearest_empty_site_or_its_periodic_image_Å": 5.48, "neighbours_Å": [["S", 1.86], ["S", 2.61]]}], "atoms_that_took_a_like_atom's_site": 0, "stored_energy_eV": 6.57, "stored_as_percent_of_the_kick": 26}, "energies_by_method": {"about": "Single points in VASP, without spin, on the r²SCAN structures from the kick of 24.8 eV, each less the perfect cell's energy in the same method. They show how far the methods agree on the energies behind the threshold, and aren't thresholds themselves.", "potential_energy_of_its_highest_frame": {"r²SCAN": {"eV": 20.14}, "PBEsol": {"eV": 18.7, "percent_over_r²SCAN": -7.1}, "RPBE": {"eV": 19.18, "percent_over_r²SCAN": -4.7}, "HSE06": {"eV": 20.83, "percent_over_r²SCAN": 3.4}, "with_other_settings": {"r²SCAN on four k-points": {"eV": 20.15, "percent_over_r²SCAN": 0.1}, "r²SCAN at 500 eV, with the PAW files W_sv_GW, S_h": {"eV": 20.21, "percent_over_r²SCAN": 0.4}}, "the_methods_agree_on_its_sign": true}, "energy_stored_in_the_relaxed_damage": {"r²SCAN": {"eV": 6.57}, "PBEsol": {"eV": 6.12, "percent_over_r²SCAN": -6.8}, "RPBE": {"eV": 6.44, "percent_over_r²SCAN": -2.1}, "HSE06": {"eV": 6.62, "percent_over_r²SCAN": 0.8}, "with_other_settings": {"r²SCAN on four k-points": {"eV": 6.57, "percent_over_r²SCAN": 0.0}, "r²SCAN at 500 eV, with the PAW files W_sv_GW, S_h": {"eV": 6.58, "percent_over_r²SCAN": 0.1}}, "the_methods_agree_on_its_sign": true}, "spin": "In r²SCAN, a start from parallel moments on the atoms around the damage finds no lower state with spin."}, "projectiles_from_r²SCAN's_threshold_for_any_damage": {"about": "The least energy with which each could hand a free atom of this element 23.7 eV, in one head-on collision. These aren't a real ion's thresholds: it loses energy on its way in and pushes on several atoms at once, but in a compound can hand on more by way of another element's atom.", "ions_eV": {"H": 200.0, "He": 60.0, "B": 31.4, "F": 25.4, "Ar": 24.0, "As": 28.2, "Xe": 37.6}, "electron_keV": 273.0}, "doubts": ["Some of these results are doubtful; see the notes after them."], "structures": {"about": "Lengths are in Å, positions are Cartesian, and atoms are counted from 0.", "primitive_cell": {"symbols": ["W", "W", "S", "S", "S", "S"], "cell": [[3.1731, 0.0, 0.0], [-1.5865, 2.748, 0.0], [0.0, 0.0, 12.4532]], "positions": [[0.0, 1.832, 3.1133], [1.5865, 0.916, 9.3399], [0.0, 1.832, 7.7764], [1.5865, 0.916, 4.6768], [1.5865, 0.916, 1.5498], [0.0, 1.832, 10.9034]]}, "struck_atom_of_the_primitive_cell": 2, "supercell_in_primitive_vectors": [[3, 2, -1], [2, 3, 1], [5, 0, 0]], "struck_atom_of_the_supercell": {"number": 2, "starts_at": [0.0, 1.832, 7.779]}, "supercell_after_the_kick_of_24.8_eV": {"symbols": ["W", "W", "S", "S", "S", "S", "W", "W", "S", "S", "S", "S", "W", "W", "S", "S", "S", "S", "W", "W", "S", "S", "S", "S", "W", "W", "S", "S", "S", "S", "W", "W", "S", "S", "S", "S", "W", "W", "S", "S", "S", "S", "W", "W", "S", "S", "S", "S", "W", "W", "S", "S", "S", "S", "W", "W", "S", "S", "S", "S", "W", "W", "S", "S", "S", "S", "W", "W", "S", "S", "S", "S", "W", "W", "S", "S", "S", "S", "W", "W", "S", "S", "S", "S", "W", "W", "S", "S", "S", "S", "W", "W", "S", "S", "S", "S", "W", "W", "S", "S", "S", "S", "W", "W", "S", "S", "S", "S", "W", "W", "S", "S", "S", "S", "W", "W", "S", "S", "S", "S", "W", "W", "S", "S", "S", "S", "W", "W", "S", "S", "S", "S", "W", "W", "S", "S", "S", "S", "W", "W", "S", "S", "S", "S", "W", "W", "S", "S", "S", "S"], "cell": [[6.3462, 5.4959, -12.4532], [1.5865, 8.2439, 12.4532], [15.8654, 0.0, 0.0]], "positions": [[-0.01, 1.83, 3.07], [1.52, 0.93, 9.49], [4.6, 4.49, 6.44], [1.6, 0.94, 4.62], [1.55, 0.88, 1.49], [-0.03, 1.8, 11.06], [3.16, 1.81, 2.99], [4.74, 0.9, 9.45], [3.1, 1.88, 7.97], [4.75, 0.95, 4.6], [4.77, 0.88, 1.47], [3.14, 1.71, 11.09], [1.56, 4.59, 2.99], [3.08, 3.6, 9.65], [1.6, 4.47, 7.97], [3.12, 3.64, 4.47], [3.15, 3.65, 1.42], [1.47, 4.59, 11.09], [6.35, 1.82, 3.01], [7.93, 0.9, 9.4], [6.31, 1.88, 7.91], [7.91, 0.94, 4.63], [7.96, 0.89, 1.51], [6.37, 1.73, 11.04], [4.76, 4.58, 2.97], [6.41, 3.61, 9.59], [4.73, 4.55, 8.3], [6.37, 3.65, 4.51], [6.37, 3.65, 1.44], [4.76, 4.57, 11.14], [3.17, 7.34, 3.02], [4.75, 6.47, 9.59], [3.2, 7.26, 7.92], [4.76, 6.44, 4.51], [4.76, 6.44, 1.44], [3.1, 7.38, 11.04], [9.52, 1.83, 3.08], [11.12, 0.9, 9.35], [9.51, 1.84, 7.82], [11.1, 0.93, 4.67], [11.12, 0.91, 1.54], [9.55, 1.8, 10.94], [7.95, 4.58, 3.02], [9.53, 3.65, 9.41], [7.88, 4.55, 7.92], [9.5, 3.67, 4.63], [9.56, 3.65, 1.51], [8.02, 4.59, 11.05], [6.36, 7.34, 3.02], [7.93, 6.4, 9.45], [6.3, 7.27, 7.92], [7.91, 6.4, 4.61], [7.97, 6.43, 1.49], [6.41, 7.38, 11.04], [4.76, 10.08, 3.09], [6.35, 9.16, 9.4], [4.76, 10.05, 7.82], [6.34, 9.14, 4.64], [6.35, 9.2, 1.52], [4.75, 10.1, 10.93], [12.69, 1.83, 3.11], [14.34, 0.94, 9.43], [12.78, 1.82, 7.82], [14.29, 0.93, 4.66], [14.26, 0.91, 1.54], [12.7, 1.8, 10.94], [11.11, 4.58, 3.1], [12.72, 3.63, 9.38], [11.11, 4.55, 7.82], [12.7, 3.67, 4.66], [12.69, 3.66, 1.54], [11.14, 4.58, 10.93], [9.52, 7.33, 3.1], [11.11, 6.4, 9.36], [9.48, 7.3, 7.83], [11.1, 6.41, 4.67], [11.12, 6.42, 1.55], [9.56, 7.34, 10.94], [7.93, 10.08, 3.11], [9.52, 9.16, 9.36], [7.92, 10.08, 7.82], [9.51, 9.15, 4.67], [9.53, 9.17, 1.56], [7.95, 10.09, 10.93], [6.34, 12.83, 3.11], [7.93, 11.93, 9.38], [6.39, 12.89, 7.82], [7.94, 11.91, 4.67], [7.92, 11.91, 1.55], [6.33, 12.83, 10.93], [14.28, 4.58, 3.09], [15.86, 3.58, 9.49], [14.35, 4.48, 7.85], [15.89, 3.67, 4.61], [15.82, 3.65, 1.49], [14.26, 4.58, 10.97], [12.7, 7.33, 3.12], [14.28, 6.38, 9.36], [12.7, 7.29, 7.78], [14.3, 6.41, 4.66], [14.27, 6.42, 1.54], [12.7, 7.33, 10.9], [11.11, 10.08, 3.12], [12.69, 9.15, 9.33], [11.09, 10.08, 7.78], [12.7, 9.16, 4.68], [12.7, 9.16, 1.57], [11.12, 10.06, 10.9], [9.51, 12.82, 3.09], [11.09, 11.91, 9.36], [9.48, 12.92, 7.84], [11.11, 11.93, 4.66], [11.1, 11.89, 1.55], [9.52, 12.8, 10.96], [15.87, 7.33, 3.09], [17.44, 6.38, 9.46], [15.9, 7.27, 7.82], [17.48, 6.39, 4.6], [17.42, 6.44, 1.47], [15.82, 7.34, 10.94], [14.28, 10.08, 3.12], [15.86, 9.14, 9.35], [14.28, 10.06, 7.77], [15.88, 9.15, 4.67], [15.86, 9.17, 1.55], [14.27, 10.06, 10.89], [12.69, 12.83, 3.08], [14.27, 11.89, 9.34], [12.67, 12.86, 7.82], [14.27, 11.93, 4.66], [14.29, 11.89, 1.55], [12.69, 12.76, 10.93], [17.45, 10.08, 3.1], [19.03, 9.15, 9.4], [17.47, 10.04, 7.79], [19.04, 9.13, 4.64], [19.03, 9.2, 1.51], [17.43, 10.08, 10.91], [15.87, 12.82, 3.1], [17.45, 11.9, 9.34], [15.86, 12.83, 7.79], [17.45, 11.91, 4.67], [17.46, 11.91, 1.55], [15.87, 12.78, 10.91], [19.04, 12.83, 3.11], [20.63, 11.91, 9.35], [19.05, 12.82, 7.78], [20.62, 11.9, 4.67], [20.62, 11.92, 1.55], [19.03, 12.81, 10.9]]}}, "notes_on_the_results": {"doubts": ["At 24.8 eV the total energy drifted by -0.9 eV, or 4% of the kick."]}, "run_times": ["r²SCAN+rVV10 relaxation of the crystal's own cell in VASP (6 atoms): 355 s on 16 vCPUs (AMD EPYC).", "r²SCAN relaxation in VASP (150 atoms): 372 s on 32 vCPUs (AMD EPYC).", "a leg of a r²SCAN trajectory in VASP, 10 runs (150 atoms): 1,845 to 7,267 s each on 32 vCPUs (AMD EPYC, Intel Xeon).", "r²SCAN relaxation after a trajectory, in VASP (150 atoms): 476 s on 32 vCPUs (AMD EPYC).", "single points in VASP (r²SCAN, PBEsol, RPBE), 3 runs (150 atoms): 220 to 332 s each on 32 vCPUs (AMD EPYC).", "single point in VASP (r²SCAN), 7 runs (150 atoms): 323 to 930 s each on 32 vCPUs (AMD EPYC, Intel Xeon).", "single points in VASP (r²SCAN, HSE06), 3 runs (150 atoms): 2,616 to 3,523 s each on 32 vCPUs (AMD EPYC, Intel Xeon).", "r²SCAN single point in VASP, with Bader's charges by critic2 (150 atoms): 208 s on 32 vCPUs (Intel Xeon)."]}